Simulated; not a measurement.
{"formula": "Li2GeO3", "space_group": "Cmc2_1", "property": "point defect", "of": {"defect": "C on O's site", "site": ["O", "4a", 0, 0.3655, 0.8621]}, "method": {"name": "r²SCAN supercell at one k-point, searched from several starting structures in PBEsol, relaxed in VASP, given its energies by single points in our DFT code, corrected for its size, and set against HSE06's band edges", "program": "VASP 6.6.1 for the supercells' structures, with our DFT code for their energies, our DFT code for the band edges and the permittivity, and pydefect 0.10.1 for the correction", "known_error": "Twenty-four acceptors' levels were 0.26 eV from measured ones on average, and mostly too deep; formation energies were 0.5 eV off for Schottky and Frenkel pairs, nearly all in halides, and a like calculation of neutral oxygen vacancies was 0.8 eV off. All those tests but the oxygen vacancies' had VASP's energies for the supercells, and not our DFT code's. The cells weren't relaxed again in our DFT code, which would usually change the energies only slightly. A capture's relaxation and emission peak are more sensitive to that."}, "notes": ["The remaining notes are on the crystal's structure and ground state.", "The gap in r²SCAN is typically 20 to 30% too narrow, by our tests."], "caution": "Some of these results are doubtful; see the notes after them.", "values": {"host_band_gap_eV": 5.67, "stable_charges": [4, 0, -1, -2], "further_charges_may_be_stable": true, "transition_levels": [{"charges": "+4/0", "above_valence_band_eV": 2.06, "below_conduction_band_eV": 3.6}, {"charges": "0/-1", "above_valence_band_eV": 3.1, "below_conduction_band_eV": 2.57}, {"charges": "-1/-2", "above_valence_band_eV": 5.04, "below_conduction_band_eV": 0.63}], "formation_energy_with_fermi_level_at_valence_band_top_eV": {"+4": -3.71, "+3": -1.46, "+2": null, "0": 4.55, "-1": 7.65, "-2": 12.69}, "formation_energy_with_fermi_level_in_mid_gap_eV": 4.55, "growth_for_these_energies": {"favours_the_defect": "most", "chemical_potentials_from_elements_at_0_K_eV": {"C": 0.0, "O": -3.1}, "in_equilibrium_with": ["elemental C", "elemental Ge", "solid Li₄GeO₄ from the Materials Project"]}, "unpaired_electrons": {"+4": 0, "0": 2, "-1": 1, "-2": 0}}, "structure": {"cell": {"a": 9.583, "b": 5.449, "c": 4.852}, "sites": [["Li", "8b", 0.1755, 0.158, 0], ["Ge", "4a", 0, 0.3209, 0.4912], ["O", "4a", 0, 0.3655, 0.8621], ["O", "8b", 0.1532, 0.1813, 0.3974]], "relaxed_in": "r²SCAN", "starting_structure": "a measured one from the Crystallography Open Database"}, "ground_state": {"method": "r²SCAN", "program": "our DFT code", "energy_above_hull_meV_per_atom": 5, "magnetic_order": "none"}, "notes_on_the_results": {"notes": ["Charges from +4 to −2 were calculated, in a supercell of 72 atoms whose images lie 9.6 Å apart. There, at one mean-value k-point, away from Γ, VASP relaxed 26 defect structures with PBEsol, and then, with r²SCAN, the best at each charge that the defect held. A relaxation stops, often at its first step in the second functional, once it is predicted to gain under 4 meV more in the first or 8 meV in the second, and that gain is counted. One that runs out of steps may have up to 50 meV left. The size correction (after Kumagai and Oba) uses a static permittivity of 5.8 to 7.5 by axis. Of two sites it is on the one that is lowest at a charge of −2, by 2.54 eV in PBEsol. Its other charges were started only there, and on another site its levels may differ.", "Aligned by the mean electrostatic potential, HSE06's valence-band top lies 0.84 eV below r²SCAN's, and its conduction-band bottom 0.35 eV above r²SCAN's, whose gap is 4.48 eV with the supercell's settings. Unless it is said below, a deep level stays put while those edges move, so its depth changes by that edge's shift.", "The formation energies and levels are from single points in our DFT code with r²SCAN, at the same k-point, on the structures that VASP relaxed: the perfect cell's and the defect's at charges of +4, +3, +2, +1, 0, −1 and −2. The elements' energies are our DFT code's too, as the chemical potentials are. The structures, the spins, the orbitals that decide which states count and the relaxation that follows a capture are VASP's. So are r²SCAN's own gap and band edges above, and the energy by which the perfect crystal traps a carrier, which therefore compares only roughly with the energies here.", "The level (+4/0) takes more than one electron at once, but a charge between may be stable, so a negative U isn't shown.", "At a charge of −2, it has 3 Ge at 1.86 to 2.22 Å and 2 Li at 2.11 Å, where O had 2 Ge at 1.82 Å and 2 Li at 2.13 Å, and lies 0.3 Å off the site. At a charge of −1, with one unpaired electron and 71% of the atoms' spin on one C, it has 2 Ge at 1.90 Å and 2 Li at 2.15 Å, where O had 2 Ge at 1.82 Å and 2 Li at 2.13 Å. At a charge of 0, with two unpaired electrons and 71% of the atoms' spin on one C, it has 2 Ge at 1.92 Å and 2 Li at 2.31 Å, where O had 2 Ge at 1.82 Å and 2 Li at 2.13 Å. At a charge of +4, it has 3 O at 1.24 to 1.38 Å and 1 Li at 2.12 Å, where O had 2 Ge at 1.82 Å and 2 Li at 2.13 Å (of which 1 Li is now 2.92 Å away and 2 Ge are now 3.96 to 4.25 Å away), and lies 2.1 Å off the site, and one O atom has moved 2.6 Å towards the defect's site.", "At a charge of +2 it or the atoms near it can rearrange, but the best such structure that was found didn't come out stable: it has 3 O at 1.26 to 1.35 Å and 1 Li at 2.22 Å, where O had 2 Ge at 1.82 Å and 2 Li at 2.13 Å (of which 1 Li is now 3.12 Å away and 2 Ge are now 3.88 to 4.53 Å away), and lies 2.4 Å off the site, and one O atom has moved 2.5 Å towards the defect's site.", "At a charge of 0 at least one starting structure didn't settle, or rearranged the whole cell, and is left out.", "With the Fermi level at the valence-band top, the formation energy is 3.62 eV at a charge of +1. By these runs that charge is never stable.", "O₂ is taken as no richer than at 1000 K and 1 bar, and all else is at 0 K. With the Fermi level near enough to the valence-band top its energy may be below zero, and if so it would form until it had pushed the Fermi level back.", "The size correction reaches 4.4 eV, so the energy at a charge of +4 and +3 is less sure. No charge more positive than +4 was calculated, though it may reach one, so a level may be missing, and the formation energy too high. Each charge's spin was chosen at a k-point that splits degenerate levels, and in PBEsol unless another came close there, so a higher one may be the true one. At a charge of +4 it has moved so far that it is really an interstitial beside a vacancy. Only the nearest neighbours are listed, so longer bonds may be left out. HSE06 often makes so wide a gap too narrow, by a few tenths of an eV or, in the widest, by over 2 eV, so levels may lie further from one edge or both than is given, and one just inside the true gap may be missed. The edges' error also passes into the formation energies of charged states, and of those with a shallow or localised carrier.", "At one or more charges, the potentials at the distant atoms, on which the correction for the supercell's size is aligned, disagree among themselves. So that correction is unusually uncertain there, and the values that it's likeliest to spoil aren't given.", "With two or more holes, this defect may have a lower structure than the search found, since the atoms around it can then bond or move in more ways than were tried. So the values that this is likeliest to change aren't given, and the others are for the structures that were found.", "The remaining notes are on the crystal's structure and ground state.", "The crystal lies 5 meV per atom above another structure of this formula, one built by analogy with a form of Li₂SnO₃, in space group C2/c."]}, "run_times": {"this_property": ["Our DFT code, r²SCAN single point (12 atoms, 96 k-points): 5 s on 4 vCPUs (Intel Xeon 6975P-C).", "Our DFT code, HSE06 single point with band energies (12 atoms, 48 k-points, bands at 3 k-points): 31 s on 16 vCPUs (AMD EPYC).", "Our DFT code, r²SCAN single point with band energies (12 atoms, 162 k-points, bands at 4 k-points): 13 s on 4 vCPUs (AMD EPYC).", "Our DFT code, r²SCAN DFPT Γ-point phonons, permittivity and Born charges with their ground state (12 atoms, 96 k-points, further k-points of its own for the field's response): 35 s on 4 vCPUs (AMD EPYC 9R45).", "pydefect, finite-size charge corrections, 30 runs: 2 to 4 s each on 4 vCPUs, summing to 85 s.", "Our DFT code, r²SCAN single point, 8 runs (72 atoms, 1 k-point): from 8 s to 18 s (spin-polarised) on 4 vCPUs (Intel Xeon), summing to 98 s.", "Its runs, timed or not, include those on the perfect crystal, and any on an element, but not those behind its hull of competing phases."]}}